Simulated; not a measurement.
{"formula": "La2SnN", "space_group": "Cccm", "property": "Mössbauer parameters", "of": {"nucleus": "119Sn"}, "method": {"name": "r²SCAN+rVV10", "program": "dft", "known_error": "In our tests its isomer shifts missed 27 measured ones by 0.12 mm/s on average, and its splittings were typically a quarter off, and too large for tin(II)."}, "notes": ["The parameters are for atoms at rest. Velocities are for the γ ray of 23.87 keV. The splitting has the sign of eQVzz, for the excited level's tabulated quadrupole moment Q of −132 mb (Stone, IAEA, INDC(NDS)-0833, 2021).", "The isomer shift is against CaSnO₃ or SnO₂, from the density at the nucleus by a straight line that is fitted to the measured shifts of 27 sites. How well it ranks similar crystals hasn't been tested.", "Spin–orbit coupling is left out, which can move the gradients at and beside Sn. In our tests it moved some heavy elements' by next to nothing, and Bi's in Bi₂Se₃ by over half."], "values": {"sites": {"Sn": {"isomer_shift_mm_per_s": 2.18, "quadrupole_splitting_mm_per_s": 1.69, "Vzz_1e21_V_per_m2": -19.2, "asymmetry": 0.64, "Vzz_axis": "at 36° to its shortest bond (to La)"}}}, "structure": {"cell": {"a": 5.403, "b": 14.114, "c": 5.989}, "sites": [["La", "8l", 0.207, 0.9007, 0], ["Sn", "4e", 0.25, 0.25, 0], ["N", "4a", 0, 0, 0.25]], "relaxed_in": "r²SCAN+rVV10", "starting_structure": "a calculated one from the Alexandria database"}, "ground_state": {"method": "r²SCAN+rVV10", "program": "dft", "energy_above_hull_meV_per_atom": 136, "magnetic_order": "none"}, "notes_on_the_results": {"notes": ["By Löwdin's projections, Sn's valence shell holds 1.51 s and 2.98 p electrons, of which the p orbital along the axis of Vzz holds 1.12 electrons, and the two across it 0.93 each on average. These counts move charge from anions to cations, so they compare only between sites with like neighbours, and to about 0.03 electron. In our tests an imbalance of under 0.2 electron followed the gradient poorly. In a few test crystals an s electron was worth about +3.6 mm/s of shift, and a p electron −0.4."]}, "run_times": {"this_property": ["r²SCAN+rVV10 single point with electric field gradients, 2 runs (8 atoms): 11 s (864 k-points) and 13 s (1,728 k-points) on 16 vCPUs (AMD EPYC).", "r²SCAN+rVV10 single point (8 atoms, 420 k-points): 10 s on 16 vCPUs (AMD EPYC).", "Together these used 9.1 vCPU-minutes."]}}